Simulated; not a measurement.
{"formula": "CaEu2V2O8", "space_group": "R-3m", "property": "relaxed structure and formation energy", "method": {"name": "r²SCAN", "program": "dft", "known_error": "On oxides and halides in our tests, it missed measured formation enthalpies by 0.07 eV per atom and volumes by 1% on average. Its competing phases and elements may have used any of our builds. Put on one zero, their energies agreed within 0.13 meV per atom in nine of ten, but about one magnetic run in fifty ended in another state."}, "notes": ["A learned potential took the relaxation's first steps, and DFT finished it. No distortion of lower symmetry was looked for, except any that an order of spins or orbitals brings, so the crystal may be unstable against one.", "The hull is built from a list of measured and predicted phases of these elements, in the same method. Most of those were relaxed by a learned potential and then loosely by DFT, which in a few left the potential's cell as it was.", "In our tests the cohesive energies of 22 transition metals missed by 0.4 eV per atom on average, and a compound carries its elements' errors in proportion.", "A label such as O1 counts that element's sites, in the structure's order.", "Our list of phases has no other structure of this formula, so none was compared.", "r²SCAN can make the volume of a compound of divalent Eu 5% too small.", "r²SCAN can choose the wrong magnetic order, or give one to a crystal that really has none."], "values": {"formation_energy_eV_per_atom": -3.085, "energy_above_hull_meV_per_atom": 26, "cohesive_energy_eV_per_atom": 6.05, "band_gap_eV": 0.33, "gap_is_direct": false, "least_direct_gap_eV": 0.38, "density_g_per_cm3": 5.46, "volume_Å3_per_atom": 13.42, "magnetic_order": "ferromagnetic", "kind_of_order_is_decided_in_this_method": true, "net_moment_μB_per_formula_unit": 14.0, "dimensions_of_bonding": 3, "is_polar": false, "nearest_neighbours_Å": {"V–O": 1.68, "Eu–O": 2.31, "Ca–O": 2.51}, "neighbours": {"Ca": "12 O (6 at 2.51 and 6 at 3.23 Å) [distorted CaO₁₂ icosahedron]", "Eu": "10 O (1 at 2.31, 3 at 2.50 and 6 at 2.86 Å)", "V": "4 O (1 at 1.68 and 3 at 1.73 Å) [VO₄ tetrahedron]", "O1": "1 V at 1.68 Å, 1 Eu at 2.31 Å and 3 Ca at 3.23 Å", "O2": "1 V at 1.73 Å, 3 Eu (1 at 2.50 and 2 at 2.86 Å) and 1 Ca at 2.51 Å"}, "shortest_distances_of_other_pairs_Å": {"Eu–V": 3.45, "Eu–Eu": 3.45, "Ca–V": 3.5, "V–V": 3.75, "Ca–Eu": 3.88}, "lowest_mixture_of_other_formulas": [{"formula": "Eu2VO5", "space_group": "C2/c", "share_of_atoms": 0.41, "formation_energy_eV_per_atom": -3.15, "structure_is_by_analogy": true}, {"formula": "Ca10V6O25", "space_group": "P-6", "share_of_atoms": 0.263, "formation_energy_eV_per_atom": -3.093, "structure_is_from": "the Materials Project"}, {"formula": "EuVO3", "space_group": "Pnma", "share_of_atoms": 0.256, "formation_energy_eV_per_atom": -3.09, "structure_is_from": "the Materials Project"}, {"formula": "Ca2V2O7", "space_group": "P-1", "share_of_atoms": 0.07, "formation_energy_eV_per_atom": -3.016, "structure_is_from": "the Materials Project"}], "energy_above_that_mixture_meV_per_atom": 26}, "structure": {"cell": {"a": 5.568, "c": 19.494}, "sites": [["Ca", "3a", 0, 0, 0], ["Eu", "6c", 0, 0, 0.1991], ["V", "6c", 0, 0, 0.4039], ["O", "6c", 0, 0, 0.3175], ["O", "18h", 0.1643, 0.8357, 0.0997]], "relaxed_in": "r²SCAN", "before_relaxation": {"source": "a calculated one from the Open Quantum Materials Database", "space_group": "R-3m", "cell": {"a": 5.458, "c": 19.41}, "sites": [["Ca", "3a", 0, 0, 0], ["Eu", "6c", 0, 0, 0.1991], ["V", "6c", 0, 0, 0.4044], ["O", "6c", 0, 0, 0.3166], ["O", "18h", 0.1616, 0.8384, 0.1012]]}}, "notes_on_the_results": {"notes": ["Through its 12 O, Ca shares faces with 8 Eu, and edges with 6 Ca and 6 V. Through its 10 O, Eu shares faces with 4 Ca and 3 Eu, edges with 3 V, and corners with 6 Eu and 4 V. Through its 4 O, V shares edges with 3 Ca and 3 Eu, and corners with 4 Eu.", "The formation energy is relative to fcc Ca, distorted bcc Eu (antiferromagnetic in r²SCAN), bcc V and O₂ molecules.", "The band gap is indirect, from a point near k = (0.18, 0.18, 1.5) to the zone-boundary point k = (0.5, 0, 0.5). Both edges of the gap belong to the majority spin. The least direct gap within one spin lies at the zone-boundary point k = (0.5, 0, 0.5). r²SCAN puts europium's filled 4f states too high, so the real gap may be much wider than r²SCAN's. Here k is in the reciprocal axes of the conventional cell."]}, "run_times": {"relaxation_and_ground_state": ["The learned potential PET-OMat, first guess at the structure, which DFT may not use (13 atoms): 10 s on 4 vCPUs (AMD EPYC).", "r²SCAN single point, 11 runs (spin-polarised): from 18 s (13 atoms, 128 k-points, light settings) to 48 s (13 atoms, 245 k-points) on 4 vCPUs (Intel Xeon), summing to 5.2 min.", "r²SCAN single point, 6 runs (spin-polarised): from 14 s (26 atoms, 54 k-points, light settings) to 37 s (52 atoms, 64 k-points, light settings) on 16 vCPUs, summing to 2.3 min.", "r²SCAN relaxation (13 atoms, 100 k-points, spin-polarised, 7 steps): 19 s on 16 vCPUs (Intel Xeon).", "r²SCAN single point with band energies, 3 runs (13 atoms, 242 k-points, spin-polarised): from 13 s (bands at 24 k-points) to 23 s (bands at 92 k-points) on 16 vCPUs (Intel Xeon), summing to 51 s.", "Together these used 77 vCPU-minutes."]}}